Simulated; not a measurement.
{"formula": "CaCuCrSe3", "space_group": "P2_1/m", "property": "electric field gradients and quadrupole couplings", "method": {"name": "r²SCAN", "program": "dft", "known_error": "In our tests on 74 crystals, none a known magnet or with a U, 83 quadrupole couplings lay typically 10% from the measured ones, but small ones can be far off, and in four salts with nearly degenerate d orbitals Fe's Mössbauer splittings were mostly 1.6 to 3 times too large."}, "notes": ["The gradients are for atoms at rest. Vzz is the tensor's principal value of largest size. A coupling is the size of eQVzz/h, for the isotope's tabulated quadrupole moment Q (Stone, IAEA, INDC(NDS)-0833, 2021). A site's number counts its element's sites in the structure's order.", "The gradients are those of the magnetic state, whose order, uneven filling of the orbitals or slight distortion can give a site a gradient or an asymmetry that the structure's symmetry forbids. Where it makes a site's atoms differ, the largest is given. An NQR line leaves out the hyperfine field of that order, which would split it.", "The remaining notes are on the crystal's structure and ground state.", "r²SCAN can choose the wrong magnetic order, or give one to a crystal that really has none."], "caution": "Some of these results are doubtful; see the notes after them.", "values": {"sites": {"Ca": {"Vzz_1e21_V_per_m2": 1.09, "asymmetry": 0.08, "isotope": "43Ca", "quadrupole_coupling_size_MHz": 1.07, "highest_NQR_line_MHz": 0.23}, "Cu": {"Vzz_1e21_V_per_m2": -1.01, "asymmetry": 0.83, "Vzz_axis": "along b", "isotope": "63Cu", "quadrupole_coupling_size_MHz": 5.36, "highest_NQR_line_MHz": 2.97}, "Cr": {"Vzz_1e21_V_per_m2": -1.41, "asymmetry": 0.67, "isotope": "53Cr", "quadrupole_coupling_size_MHz": 5.13, "highest_NQR_line_MHz": 2.75}, "Se1": {"Vzz_1e21_V_per_m2": -4.22, "asymmetry": 0.72}, "Se2": {"Vzz_1e21_V_per_m2": -3.23, "asymmetry": 0.46}, "Se3": {"Vzz_1e21_V_per_m2": 7.67, "asymmetry": 0.7}}}, "structure": {"cell": {"a": 7.676, "b": 3.832, "c": 8.618, "beta": 104}, "sites": [["Ca", "2e", 0.1946, 0.25, 0.2567], ["Cu", "2e", 0.0769, 0.25, 0.5842], ["Cr", "2e", 0.6682, 0.25, 0.1569], ["Se", "2e", 0.1137, 0.25, 0.8715], ["Se", "2e", 0.5588, 0.25, 0.854], ["Se", "2e", 0.7426, 0.25, 0.4675]], "relaxed_in": "r²SCAN", "starting_structure": "a calculated one from the Open Quantum Materials Database"}, "ground_state": {"method": "r²SCAN", "program": "dft", "energy_above_hull_meV_per_atom": 64, "magnetic_order": "antiferromagnetic"}, "notes_on_the_results": {"notes": ["By Löwdin's projections, Cu's d orbitals hold 9.80 electrons, and dxy + dx²−y² − (dxz + dyz)/2 − dz² is −0.01, with z along the axis of Vzz. These counts move charge from anions to cations, so they compare only between sites with like neighbours, and to about 0.03 electron. A positive imbalance makes Vzz more positive, but uneven p orbitals, which aren't counted, often outweigh it.", "Where the asymmetry is near 1, Vzz's sign and axis say little.", "The remaining notes are on the crystal's structure and ground state.", "Calculated moments can open a gap as narrow as this crystal's in one that is really a metal, as r²SCAN's do in TaSe₂, though a real gap may also be wider."]}, "run_times": {"this_property": ["r²SCAN single point with electric field gradients (24 atoms, 80 k-points, spin-polarised): 61 s on 16 vCPUs (AMD EPYC).", "r²SCAN single point (24 atoms, 80 k-points, spin-polarised): 79 s on 16 vCPUs (AMD EPYC).", "Together these used 37 vCPU-minutes."]}}